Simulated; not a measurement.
{"formula": "Sr6Ag3Fe5O10Se4", "space_group": "C222", "property": "relaxed structure and formation energy", "method": {"name": "r²SCAN", "program": "dft", "known_error": "On oxides and halides in our tests, it missed measured formation enthalpies by 0.07 eV per atom and volumes by 1% on average. Its competing phases and elements may have used any of our builds. Put on one zero, their energies agreed within 0.13 meV per atom in nine of ten, but about one magnetic run in fifty ended in another state."}, "notes": ["A learned potential took the relaxation's first steps, and DFT finished it. No distortion of lower symmetry was looked for, except any that an order of spins or orbitals brings, so the crystal may be unstable against one.", "The hull is built from a list of measured and predicted phases of these elements, in the same method. Most of those were relaxed by a learned potential and then loosely by DFT, which in a few left the potential's cell as it was.", "In our tests the cohesive energies of 22 transition metals missed by 0.4 eV per atom on average, and a compound carries its elements' errors in proportion.", "A label such as Ag1 counts that element's sites, in the structure's order.", "Without a U, r²SCAN can turn an insulating oxide or halide with moments into a metal.", "r²SCAN can give a metal moments that are too large, or that the real one lacks, and can choose the wrong order."], "caution": "Some of these results are doubtful; see the notes after them.", "values": {"formation_energy_eV_per_atom": -1.881, "energy_above_hull_meV_per_atom": 72, "cohesive_energy_eV_per_atom": 4.78, "band_gap_eV": 0.0, "states_at_fermi_level_per_eV_per_atom": 0.31, "unenhanced_sommerfeld_coefficient_mJ_per_K2_per_mol_of_atoms": 0.73, "density_g_per_cm3": 5.94, "volume_Å3_per_atom": 16.01, "magnetic_order": "ferrimagnetic", "kind_of_order_is_decided_in_this_method": false, "net_moment_μB_per_formula_unit": 3.08, "dimensions_of_bonding": 3, "is_polar": false, "nearest_neighbours_Å": {"Fe–O": 1.86, "Sr–O": 2.51, "Fe–Se": 2.66, "Ag–Se": 2.73}, "neighbours": {"Ag1 and Ag3": "4 Se at 2.73 Å, 2 Fe at 2.81 Å and 2 Ag at 2.81 Å [AgSe₄ tetrahedron, angles 94 to 121°]", "Ag2": "4 Se at 2.79 Å and 4 Ag at 2.81 Å [AgSe₄ tetrahedron, angles 96 to 117°]", "Sr1": "12 O at 2.80 to 2.91 Å [SrO₁₂ cuboctahedron]", "Sr2": "4 O (1 at 2.51, 2 at 2.53 and 1 at 2.55 Å) and 4 Se (2 at 3.17 and 2 at 3.25 Å) [SrO₄Se₄ square antiprism]", "Fe1": "4 Se at 2.66 Å and 4 Ag at 2.81 Å [FeSe₄ tetrahedron, angles 91 to 119°]", "Fe2": "5 O (1 at 1.86, 3 at 2.00 and 1 at 2.01 Å), 8 Sr at 3.34 to 3.38 Å and 1 Se at 3.37 Å", "O1, O2, O3 and O4": "2 Fe at 2.00 to 2.01 Å (165 to 166° apart) and 4 Sr (2 at 2.51 to 2.55 and 2 at 2.90 to 2.91 Å)", "O5": "2 Fe at 1.86 Å (179° apart) and 4 Sr (1 at 2.80, 2 at 2.81 and 1 at 2.82 Å)", "Se": "2 Fe at 2.66 and 3.37 Å, 3 Ag (2 at 2.73 and 1 at 2.79 Å) and 4 Sr (2 at 3.17 and 2 at 3.25 Å)"}, "shortest_distances_of_other_pairs_Å": {"Sr–Sr": 3.68, "Fe–Fe": 3.73, "Ag–Sr": 3.94}, "lowest_mixture_of_other_formulas": [{"formula": "SrFe2O4", "space_group": "Cmc2_1", "share_of_atoms": 0.625, "formation_energy_eV_per_atom": -2.164, "structure_is_by_analogy": true}, {"formula": "SrSe", "space_group": "Fm-3m", "share_of_atoms": 0.25, "formation_energy_eV_per_atom": -2.376, "structure_is_from": "the Materials Project"}, {"formula": "Ag", "share_of_atoms": 0.071}, {"formula": "Ag2Se", "space_group": "P2_12_12_1", "share_of_atoms": 0.054, "formation_energy_eV_per_atom": -0.132, "structure_is_from": "the Materials Project"}], "energy_above_that_mixture_meV_per_atom": 72}, "structure": {"cell": {"a": 5.621, "b": 28.379, "c": 5.621}, "sites": [["Ag", "2a", 0, 0, 0], ["Ag", "2b", 0, 0.5, 0], ["Ag", "2c", 0.5, 0, 0.5], ["Sr", "4k", 0.25, 0.25, 0.7505], ["Sr", "8l", 0.2477, 0.3797, 0.7522], ["Fe", "2d", 0, 0, 0.5], ["Fe", "8l", 0.2492, 0.1843, 0.2507], ["O", "4g", 0, 0.1754, 0], ["O", "4g", 0, 0.3249, 0], ["O", "4h", 0, 0.1756, 0.5], ["O", "4h", 0, 0.3244, 0.5], ["O", "4k", 0.25, 0.25, 0.2484], ["Se", "8l", 0.2391, 0.0657, 0.261]], "relaxed_in": "r²SCAN", "before_relaxation": {"source": "a calculated one from the Materials Project", "space_group": "C222", "cell": {"a": 5.728, "b": 28.822, "c": 5.73}, "sites": [["Ag", "2a", 0, 0, 0], ["Ag", "2b", 0, 0.5, 0], ["Ag", "2c", 0.5, 0, 0.5], ["Sr", "4k", 0.25, 0.25, 0.7479], ["Sr", "8l", 0.248, 0.3782, 0.7513], ["Fe", "2d", 0, 0, 0.5], ["Fe", "8l", 0.2491, 0.1828, 0.25], ["O", "4g", 0, 0.1721, 0], ["O", "4g", 0, 0.3277, 0], ["O", "4h", 0, 0.1724, 0.5], ["O", "4h", 0, 0.3277, 0.5], ["O", "4k", 0.25, 0.25, 0.2528], ["Se", "8l", 0.2363, 0.0626, 0.2632]]}}, "notes_on_the_results": {"notes": ["The states at the Fermi level are averaged over about 0.1 eV. Its bands overlap so little that this average may be what gives it most of them, so they and the Sommerfeld coefficient are only rough.", "Through their 4 Se, Ag1 and Ag3 each share edges with 2 Ag, 4 Sr and 2 Fe, and corners with 4 Ag (Ag–Se–Ag 94°), 8 Sr and 4 Fe. Through its 4 Se, Ag2 shares edges with 4 Ag and 4 Sr, and corners with 8 Sr and 8 Fe. Through its 12 O, Sr1 shares faces with 6 Sr and 8 Fe, and corners with 12 Sr. Through its 4 O and 4 Se, Sr2 shares faces with 5 Sr and 4 Fe, edges with 3 Ag and 1 Fe, and corners with 6 Ag, 8 Sr and 2 Fe. Through its 4 Se, Fe1 shares edges with 4 Ag and 4 Sr, and corners with 4 Ag, 8 Sr and 4 Fe (Fe–Se–Fe 136°). Through its 5 O and 1 Se, Fe2 shares faces with 8 Sr, and corners with 3 Ag and 6 Fe (Fe–O/Se–Fe 136 to 179°).", "The formation energy is relative to fcc Ag, fcc Sr (ferromagnetic in r²SCAN, unlike the real metal; the moments lower that metal by about 8 meV per Sr atom), ferromagnetic bcc Fe, O₂ molecules and trigonal Se.", "No other structure of this formula was found to lie lower.", "The magnetic order is undecided, since most of the net moment is that of Fe spins, alone or in chains or layers, on which the other spins' couplings largely cancel, and no order was obtained that differs only in that these alternate.", "Any gap is under 0.05 eV, as the valence and conduction bands touch or nearly do. They are at most 0.03 eV apart."]}, "run_times": {"relaxation_and_ground_state": ["The learned potential PET-OMat, first guess at the structure, which DFT may not use (28 atoms): 14 s on 4 vCPUs (AMD EPYC).", "r²SCAN single point, with its SCF unconverged (28 atoms, 20 k-points, spin-polarised): 8.0 min on 4 vCPUs (AMD EPYC).", "r²SCAN single point, 7 runs (28 atoms, spin-polarised): from 86 s (100 k-points, light settings) to 8.9 min (243 k-points) on 16 vCPUs, summing to 22 min.", "r²SCAN relaxation (28 atoms, 80 k-points, spin-polarised, 9 steps): 15 min on 16 vCPUs (AMD EPYC).", "r²SCAN single point, 14 runs: from 37 s (28 atoms, 100 k-points, light settings) to 3.6 min (56 atoms, 50 k-points, spin-polarised, light settings) on 16 vCPUs, summing to 25 min.", "r²SCAN relaxation, 2 runs (spin-polarised, 6 steps): 2.0 min (28 atoms, 80 k-points) and 2.4 min (56 atoms, 40 k-points) on 16 vCPUs (AMD EPYC).", "r²SCAN single point with band energies, 2 runs (28 atoms, 196 k-points, spin-polarised): 2.3 min (bands at 33 k-points) and 3.6 min (bands at 140 k-points) on 16 vCPUs (AMD EPYC).", "Together these used 20 vCPU-hours."]}}